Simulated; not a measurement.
{"formula": "Sc3N2S", "space_group": "P-3m1", "property": "electric field gradients and quadrupole couplings", "method": {"name": "r²SCAN", "program": "dft", "known_error": "In our tests on 74 crystals, 83 quadrupole couplings of various elements lay typically 10% from the measured ones, and within 25% four times in five, though small ones can be far off."}, "notes": ["The gradients are for atoms at rest. Vzz is the tensor's principal value of largest size. A coupling is the size of eQVzz/h, for the isotope's tabulated quadrupole moment Q (Stone, IAEA, INDC(NDS)-0833, 2021). A site's number counts its element's sites in the structure's order."], "caution": "Some of these results are doubtful; see the notes after them.", "values": {"sites": {"Sc1": {"Vzz_1e21_V_per_m2": 0.4, "asymmetry": 0.0, "Vzz_axis": "along c", "isotope": "45Sc", "quadrupole_coupling_size_MHz": 2.14, "highest_NQR_line_MHz": 0.458}, "Sc2": {"Vzz_1e21_V_per_m2": 0.71, "asymmetry": 0.0, "Vzz_axis": "along c", "isotope": "45Sc", "quadrupole_coupling_size_MHz": 3.77, "highest_NQR_line_MHz": 0.807}, "N": {"Vzz_1e21_V_per_m2": 0.17, "asymmetry": 0.0, "isotope": "14N", "quadrupole_coupling_size_MHz": 0.085, "highest_NQR_line_MHz": 0.064}, "S": {"Vzz_1e21_V_per_m2": 3.1, "asymmetry": 0.0, "isotope": "33S", "quadrupole_coupling_size_MHz": 5.21, "highest_NQR_line_MHz": 2.6}}}, "structure": {"cell": {"a": 3.306, "c": 8.426}, "sites": [["Sc", "1a", 0, 0, 0], ["Sc", "2d", "1/3", "2/3", 0.2905], ["N", "2d", "1/3", "2/3", 0.8427], ["S", "1b", 0, 0, 0.5]], "relaxed_in": "r²SCAN", "starting_structure": "a calculated one from the Open Quantum Materials Database"}, "ground_state": {"method": "r²SCAN", "program": "dft", "energy_above_hull_meV_per_atom": 29, "magnetic_order": "none"}, "notes_on_the_results": {"notes": ["At N and S, a coarser mesh of k-points may change the gradient by up to a quarter, or by 0.04 × 10²¹ V/m² where it is small.", "The remaining notes are on the crystal's structure and ground state.", "Another structure of this formula, one from OQMD in space group P6_3/mmc, lies 8 meV per atom below the crystal."]}, "run_times": {"this_property": ["r²SCAN single point with electric field gradients (6 atoms, 5,880 k-points): 9 s on 16 vCPUs (AMD EPYC).", "r²SCAN single point with electric field gradients (6 atoms, 2,888 k-points): 23 s on 4 vCPUs (Intel Xeon).", "Together these used 3.9 vCPU-minutes."]}}